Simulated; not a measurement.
{"property": "hyperfine couplings of a paramagnetic defect, as ESR and ENDOR would see them", "host": "hexagonal La₂O₃", "formula": "La2O3", "defect": "Mn on a site of La", "symbol": "Mn_La", "charge": 3, "spin_S": "3/2", "method": "Every coupling is calculated by DFT, and not measured, in the plane-wave PAW program VASP 6.6.1 (a patched build), with the tensors as in Szász, Hornos, Marsman and Gali (Phys. Rev. B 88, 075202). Each is under its method's name: the screened hybrid HSE06; DD-PBE0, an unscreened hybrid with a share of 1/ε∞ = 0.225 of exact exchange (with ε∞ from r²SCAN in our DFT code); the meta-GGA r²SCAN; or the GGA PBEsol. With less exact exchange a trapped carrier tends to spread further. The cell has 120 sites, on r²SCAN's lattice from our DFT code, with the Γ point alone, a cutoff of 400 eV and the PAW files La_GW, Mn_pv and O. The starting structure and the spin came from an earlier search over sites, shapes and spins, in r²SCAN and HSE06 in our DFT code. HSE06 relaxed it at that spin, aiming at forces under 0.05 eV/Å. Each method was then made self-consistent at that one structure and spin, from HSE06's orbitals. The contact term includes VASP's perturbative term for the core's polarisation at Mn and O, which VASP finds with a GGA's potential in every method. It leaves out the frozen core's polarisation at La. No quadrupole coupling is given for La, as the field gradient there depends too much on the PAW file or on spin–orbit coupling. No zero-field splitting is given, since this method can't give one for spins on heavier atoms or on separate anions. The calculation is scalar-relativistic, with no spin–orbit coupling, and so has no g shift and no orbital term. It has no vibrations either. Nuclear spins, moments and abundances are from EasySpin's table, after Stone (IAEA INDC(NDS)-0658 and 0650).", "lab_check": "For transition-metal guests' own nuclei, the method missed its check against 28 measured couplings: HSE06's median error in a coupling's size was 39%, with 8 within 30%. DD-PBE0's was 39%, r²SCAN's 51% and PBEsol's 48%. Even the 16 d³ and d⁵ ions of V to Fe, which have little orbital moment, were all too small in size in HSE06, by 30 to 57%. The 5 d⁷ and d⁸ ions of Co, Ni and Cu, whose orbital term is left out, were all too large, by 15 to 216%. For nuclei other than transition-metal guests' own, the method passed its check against 73 measured couplings of 45 centres: HSE06's median error in a coupling's size was 7%, with 65 within 30%. DD-PBE0's was 7%, r²SCAN's 10% and PBEsol's 19%. HSE06's median error in 16 measured quadrupole couplings' sizes was 8%, and 58 of 71 centres had the point group of their source's model. Signs weren't checked, and many of the measured values were read from abstracts or from others' tables. Another 8 measured centres have no finished calculation.", "known_error": "In tests in HSE06 on a few centres, the largest coupling of the atom with the most spin changed by up to 7% in a cell twice as large (5 centres, in SiC, AlN, Si₃N₄ and HfO₂), by up to 3% with a higher cutoff and finer grids (9 centres), and by under 1% when relaxed further (10). In the first two of those tests, weaker couplings changed by up to 11% and 6%. All of those were at the Γ point. For five more centres in smaller cells of InGaZnO₄, In₂O₃ and ZnO, three of them at a mean-value point, the higher cutoff and finer grids changed none by over 4%. In narrower gaps the spin reaches further, and the errors are larger: for Se⁺ in Si, in PBEsol, 512 sites on a mesh changed the nearest Si's coupling by about 20%, and a weaker one by over a factor of two. Each PAW file was tested on a few small radicals or free ions, against all-electron X2C in PySCF in the same functional, with the coupling's operator by our own code. Each isotope below has VASP's error in a for the worst test with s-like spin, and for the worst with pure p or d spin, whose a comes from polarisation alone, where there was such a test. Those errors are percentages of the all-electron HSE06 value, and a positive one lies on the side away from zero. With p or d spin, much of r²SCAN's and PBEsol's difference from HSE06 in a is this error in the core's treatment, so b and the atoms' spins compare the functionals more fairly. The field gradients weren't tested in that way. Quadrupole couplings of B, Zn, Ga, Ge and In may be somewhat off. Searching 47 defects again, with three times the random moves, found a state that was over 0.1 eV lower at 5 of their 154 stable charges (3%), all in oxides.", "definitions": "Couplings are for H = S·A·I, with the state's whole spin S, and include the sign of the isotope's magnetic moment. The isotropic part a is the contact term. The axial part b is half of the dipolar principal value of largest size, so an axial tensor has a + 2b along its axis and a − b across it. At g = 2, 28.0 MHz splits a line by 1 mT. Vzz is the electric field gradient's principal value of largest size, and η is |Vxx − Vyy|/|Vzz|. In the methods other than HSE06, b and Vzz are from the principal values whose axes lie nearest to HSE06's. An atom's spin is the net spin, in electrons, of all the space that is nearer to it than to any other atom, so a vacancy's is shared among its neighbours. The parts by angular momentum are those within its PAW sphere, which misses much of a diffuse orbital and can take in some of a neighbour's. Places are in Å from the defect's middle. They and the axes are in the Cartesian frame of the primitive cell below. A small v is a vacancy.", "notes": ["The search's lowest state has opposed spins, whose couplings one determinant can't give, so the state with those spins parallel is given by our choice.", "Another state, with Sz = 1/2, was close in energy or lower, and its relaxation in VASP didn't finish, so it may be the ground state.", "In PBEsol a level is partly filled, or a filled one lies above an empty one, so there the state isn't a gapped ground state at this spin.", "Spin lies in the d shell of Mn. Except in high-spin d⁵ and octahedral d³, the missing orbital term can change its couplings by up to a factor of three, or even their sign."], "structure_in_HSE06": {"in_words": "One Mn lies 0.78 Å from a 7-fold site of La, with 4 O at 1.68 to 1.73 Å.", "atoms_as_element_x_y_z_spin": ["Mn 0.00 0.00 0.00 1.84", "O 0.01 -1.66 0.28 0.05", "O -1.44 0.83 0.26 0.03", "O 1.44 0.80 0.31 0.05", "O 0.01 0.01 -1.73 0.05", "O 2.06 -1.21 2.38 0.91", "La -2.05 1.16 -2.50 0.00", "La -0.04 -2.33 -2.54 0.00", "La 2.02 1.20 -2.53 0.00", "O 0.02 2.67 2.38 0.00", "O -2.30 -1.33 2.41 0.00"]}, "spin_on_all_atoms_by_element": {"HSE06": {"La": 0.01, "Mn": 1.84, "O": 1.15}, "DD-PBE0": {"La": 0.01, "Mn": 1.81, "O": 1.18}, "r²SCAN": {"La": 0.01, "Mn": 1.71, "O": 1.27}, "PBEsol": {"La": 0.03, "Mn": 1.6, "O": 1.37}}, "isotopes": {"⁵⁵Mn": {"I": "5/2", "γ/2π_MHz/T": 10.529, "Q_barn": 0.33, "natural_abundance_percent": 100.0, "tests_on_radicals": {"with pure d spin": {"all_electron_a_in_HSE06_MHz": -291, "VASP's_error_percent": {"HSE06": -9, "r²SCAN": 13, "PBEsol": 0}}}}, "¹⁷O": {"I": "5/2", "γ/2π_MHz/T": -5.774, "Q_barn": -0.0256, "natural_abundance_percent": 0.038, "tests_on_radicals": {"with s-like spin": {"all_electron_a_in_HSE06_MHz": -275, "VASP's_error_percent": {"HSE06": 3, "r²SCAN": 15, "PBEsol": 6}}, "with pure p spin": {"all_electron_a_in_HSE06_MHz": -58.8, "VASP's_error_percent": {"HSE06": 5, "r²SCAN": 69, "PBEsol": 19}}, "VASP's_error_in_b_in_HSE06_percent": 2}}, "¹³⁹La": {"I": "7/2", "γ/2π_MHz/T": 6.061, "Q_barn": 0.2, "natural_abundance_percent": 99.91, "tests_on_radicals": {"with pure d spin": "none", "with s-like spin": {"all_electron_a_in_HSE06_MHz": 2920, "VASP's_error_percent": {"HSE06": -8, "r²SCAN": -11, "PBEsol": -17}}, "VASP's_error_in_b_in_HSE06_percent": -2}}}, "about_the_shells": "No symmetry was imposed on the runs. The approximate point group has those of the crystal's operations that keep the nearby atoms within 0.07 Å (0.2 Å in a flexible network, if its bonds match), and the main spins and their couplings within 15%, in HSE06 or on a mesh if one was run. Spins and tensors are averaged over it, since the supercell and its k-point often have less symmetry than the defect. Where they split like nuclei by more than that, the group found is too low. A shell is the nuclei of one element that lie about as far from the defect's middle and whose principal values match within about 5% of the largest, by symmetry or by chance. Its values are their mean, and its place, neighbours and axis are those of one of them. Only the defect's own atoms, those with the most spin and the most strongly coupled are given, and none that lies nearly as close to the defect's image in the next cell. The values are for one frozen structure, whose spin can be gathered on fewer atoms than ESR finds. A real centre that hops or tunnels between like distortions shows their average, and one on another of the host's sites may differ.", "approximate_point_group": "C1", "shells": [{"nucleus": "⁵⁵Mn", "count": 1, "role": "the defect's own and the one with the most spin in HSE06", "place_Å": "0.00 0.00 0.00", "neighbours": "4 O at 1.68 to 1.73 Å", "spin_on_each_atom": {"HSE06": 1.839, "DD-PBE0": 1.807, "r²SCAN": 1.714, "PBEsol": 1.599}, "spin_in_its_sphere_in_HSE06": {"s": 0.009, "p": -0.006, "d": 1.818}, "isotropic_a_MHz": {"HSE06": -64.4, "DD-PBE0": -65.7, "r²SCAN": -59.5, "PBEsol": -64.1}, "core's_part_of_a_in_HSE06_MHz": -148, "axial_b_MHz": {"HSE06": 29.4, "DD-PBE0": 29.4, "r²SCAN": 27.4, "PBEsol": 28.4}, "principal_values_in_HSE06_MHz": [-94.3, -93.3, -5.59], "axis_of_b_in_HSE06": "0.00 -0.02 1.00", "quadrupole_coupling_eQVzz/h_MHz": {"HSE06": -6.05, "DD-PBE0": -6.06, "r²SCAN": -7.6, "PBEsol": -7.27}, "η_in_HSE06": 0.63}, {"nucleus": "¹⁷O", "count": 1, "place_Å": "2.06 -1.21 2.38", "from_the_nearest_atom_with_the_most_spin_Å": 3.37, "neighbours": "5 La at 2.66 to 2.81 Å and 4 O at 2.92 to 2.99 Å", "spin_on_each_atom": {"HSE06": 0.908, "DD-PBE0": 0.901, "r²SCAN": 0.839, "PBEsol": 0.612}, "spin_in_its_sphere_in_HSE06": {"s": 0.012, "p": 0.706}, "isotropic_a_MHz": {"HSE06": -13.0, "DD-PBE0": -12.6, "r²SCAN": -29.8, "PBEsol": -6.51}, "core's_part_of_a_in_HSE06_MHz": 36.8, "axial_b_MHz": {"HSE06": -42.9, "DD-PBE0": -42.6, "r²SCAN": -40.2, "PBEsol": -28.3}, "principal_values_in_HSE06_MHz": [-98.7, 30.0, 29.7], "axis_of_b_in_HSE06": "0.47 -0.36 0.80", "quadrupole_coupling_eQVzz/h_MHz": {"HSE06": -16.2, "DD-PBE0": -16.1, "r²SCAN": -14.9, "PBEsol": -9.9}, "η_in_HSE06": 0.0}, {"nucleus": "¹³⁹La", "count": 1, "place_Å": "4.01 -2.29 3.83", "from_the_nearest_atom_with_the_most_spin_Å": 6.0, "neighbours": "7 O at 2.31 to 2.71 Å", "spin_on_each_atom": {"HSE06": 0.013, "DD-PBE0": 0.013, "r²SCAN": 0.012, "PBEsol": 0.01}, "spin_in_its_sphere_in_HSE06": {"s": 0.001, "p": 0.011, "d": -0.002, "f": 0.003}, "isotropic_a_MHz": {"HSE06": -0.47, "DD-PBE0": -1.63, "r²SCAN": 0.43, "PBEsol": -8.13}, "axial_b_MHz": {"HSE06": 9.62, "DD-PBE0": 9.71, "r²SCAN": 10.6, "PBEsol": 8.63}, "principal_values_in_HSE06_MHz": [18.8, -10.1, -10.1], "axis_of_b_in_HSE06": "0.74 -0.43 0.52"}, {"nucleus": "¹⁷O", "count": 2, "place_Å": "1.44 0.80 0.31", "from_the_nearest_atom_with_the_most_spin_Å": 1.68, "neighbours": "1 Mn at 1.68 Å and 3 La at 2.71 to 2.93 Å", "spin_on_each_atom": {"HSE06": 0.05, "DD-PBE0": 0.058, "r²SCAN": 0.079, "PBEsol": 0.104}, "spin_in_its_sphere_in_HSE06": {"s": 0.001, "p": 0.033}, "isotropic_a_MHz": {"HSE06": -3.86, "DD-PBE0": -3.74, "r²SCAN": -5.35, "PBEsol": -1.99}, "core's_part_of_a_in_HSE06_MHz": 2.18, "axial_b_MHz": {"HSE06": -6.92, "DD-PBE0": -6.85, "r²SCAN": -6.65, "PBEsol": -6.37}, "principal_values_in_HSE06_MHz": [-17.7, 8.22, -2.09], "axis_of_b_in_HSE06": "-0.17 -0.21 0.96", "quadrupole_coupling_eQVzz/h_MHz": {"HSE06": -4.4, "DD-PBE0": -4.29, "r²SCAN": -3.86, "PBEsol": -3.34}, "η_in_HSE06": 0.3}, {"nucleus": "¹⁷O", "count": 1, "place_Å": "-1.44 0.83 0.26", "from_the_nearest_atom_with_the_most_spin_Å": 1.68, "neighbours": "1 Mn at 1.68 Å and 3 La at 2.71 to 2.85 Å", "spin_on_each_atom": {"HSE06": 0.031, "DD-PBE0": 0.039, "r²SCAN": 0.058, "PBEsol": 0.086}, "spin_in_its_sphere_in_HSE06": {"s": 0.001, "p": 0.016}, "isotropic_a_MHz": {"HSE06": -2.43, "DD-PBE0": -2.35, "r²SCAN": -3.69, "PBEsol": -0.99}, "core's_part_of_a_in_HSE06_MHz": 1.27, "axial_b_MHz": {"HSE06": -6.39, "DD-PBE0": -6.31, "r²SCAN": -6.0, "PBEsol": -5.66}, "principal_values_in_HSE06_MHz": [-15.2, 8.55, -0.63], "axis_of_b_in_HSE06": "0.17 -0.11 0.98", "quadrupole_coupling_eQVzz/h_MHz": {"HSE06": -4.51, "DD-PBE0": -4.4, "r²SCAN": -3.96, "PBEsol": -3.34}, "η_in_HSE06": 0.33}, {"nucleus": "¹³⁹La", "count": 1, "place_Å": "-2.05 1.16 -2.50", "from_the_nearest_atom_with_the_most_spin_Å": 3.44, "neighbours": "7 O at 2.32 to 2.85 Å", "spin_on_each_atom": {"HSE06": 0.003, "DD-PBE0": 0.004, "r²SCAN": 0.004, "PBEsol": 0.007}, "spin_in_its_sphere_in_HSE06": {"s": 0.001, "p": 0.001, "d": 0.001}, "isotropic_a_MHz": {"HSE06": 11.8, "DD-PBE0": 12.0, "r²SCAN": 13.1, "PBEsol": 14.2}, "axial_b_MHz": {"HSE06": 1.54, "DD-PBE0": 1.6, "r²SCAN": 1.69, "PBEsol": 2.1}, "principal_values_in_HSE06_MHz": [14.9, 10.6, 10.0], "axis_of_b_in_HSE06": "0.62 -0.34 0.71"}, {"nucleus": "¹³⁹La", "count": 2, "place_Å": "-0.04 -2.33 -2.54", "from_the_nearest_atom_with_the_most_spin_Å": 3.45, "neighbours": "7 O at 2.32 to 2.91 Å", "spin_on_each_atom": {"HSE06": 0.003, "DD-PBE0": 0.003, "r²SCAN": 0.004, "PBEsol": 0.007}, "spin_in_its_sphere_in_HSE06": {"s": 0.001, "p": 0.001, "d": 0.001}, "isotropic_a_MHz": {"HSE06": 10.8, "DD-PBE0": 10.9, "r²SCAN": 12.0, "PBEsol": 13.3}, "axial_b_MHz": {"HSE06": 1.48, "DD-PBE0": 1.53, "r²SCAN": 1.61, "PBEsol": 1.96}, "principal_values_in_HSE06_MHz": [13.8, 9.55, 9.05], "axis_of_b_in_HSE06": "0.02 0.70 0.71"}, {"nucleus": "¹⁷O", "count": 1, "place_Å": "0.01 0.01 -1.73", "from_the_nearest_atom_with_the_most_spin_Å": 1.73, "neighbours": "1 Mn at 1.73 Å and 3 La at 2.47 to 2.48 Å", "spin_on_each_atom": {"HSE06": 0.045, "DD-PBE0": 0.052, "r²SCAN": 0.081, "PBEsol": 0.091}, "spin_in_its_sphere_in_HSE06": {"s": 0.001, "p": 0.031}, "isotropic_a_MHz": {"HSE06": -2.43, "DD-PBE0": -2.34, "r²SCAN": -3.71, "PBEsol": -0.98}, "core's_part_of_a_in_HSE06_MHz": 2.11, "axial_b_MHz": {"HSE06": 5.16, "DD-PBE0": 4.99, "r²SCAN": 4.04, "PBEsol": 4.25}, "principal_values_in_HSE06_MHz": [7.9, -7.67, -7.51], "axis_of_b_in_HSE06": "0.00 -0.01 1.00", "quadrupole_coupling_eQVzz/h_MHz": {"HSE06": -6.4, "DD-PBE0": -6.32, "r²SCAN": -5.85, "PBEsol": -5.37}, "η_in_HSE06": 0.01}], "agreement_between_methods": {"about": "Each is against HSE06. The overlap is 1 − Σ|s − s′|/Σ(|s| + |s′|) over all atoms, and is 1 where their spins are the same. The counts and the mean are over the shells above that have a principal value of 5 MHz or more in HSE06, and the mean is of the changes' sizes, in the principal value whose axis lies nearest to that of HSE06's largest. DD-PBE0 has nearly HSE06's share of exact exchange in this host, so their agreement is little test.", "DD-PBE0": {"overlap_of_the_atoms'_spins": 0.99, "shells_with_the_same_sign_of_a": "8 of 8", "same_strongest_shell": true, "mean_change_in_the_largest_principal_value_percent": 2}, "r²SCAN": {"overlap_of_the_atoms'_spins": 0.93, "shells_with_the_same_sign_of_a": "7 of 8", "same_strongest_shell": true, "mean_change_in_the_largest_principal_value_percent": 14}, "PBEsol": {"overlap_of_the_atoms'_spins": 0.82, "shells_with_the_same_sign_of_a": "8 of 8", "same_strongest_shell": false, "mean_change_in_the_largest_principal_value_percent": 22}}, "host_crystal": {"space_group": "P-3m1", "primitive_cell_Å": ["3.9352 0.0000 0.0000", "-1.9676 3.4080 0.0000", "0.0000 0.0000 6.1270"], "supercell_matrix": [[2, 4, 0], [2, -2, 0], [-1, -2, -2]], "nearest_image_Å": 13.6}, "run_times": ["a rough start in PBEsol or PBEsol+U, an HSE06 relaxation, and the couplings in HSE06 and then in the three other methods, in VASP (120 atoms): 20,402 s on 16 vCPUs (AMD EPYC).", "an HSE06 relaxation and hyperfine couplings in VASP, with no result as it passed its time limit: 60,004 s on 16 vCPUs (Intel Xeon)."]}